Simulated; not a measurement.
{"formula": "MgCdS2", "space_group": "Cm", "property": "electric field gradients and quadrupole couplings", "method": {"name": "r²SCAN", "program": "dft", "known_error": "In our tests on 74 crystals, 83 quadrupole couplings of various elements lay typically 10% from the measured ones, and within 25% four times in five, though small ones can be far off."}, "notes": ["The gradients are for atoms at rest. Vzz is the tensor's principal value of largest size. A coupling is the size of eQVzz/h, for the isotope's tabulated quadrupole moment Q (Stone, IAEA, INDC(NDS)-0833, 2021). A site's number counts its element's sites in the structure's order.", "The remaining notes are on the crystal's structure and ground state.", "The gap in r²SCAN is typically 20 to 30% too narrow, by our tests."], "caution": "Some of these results are doubtful; see the notes after them.", "values": {"sites": {"Mg1": {"Vzz_1e21_V_per_m2": 0.22, "asymmetry": 0.23, "Vzz_axis": "at 45° to its shortest bond (to S)", "isotope": "25Mg", "quadrupole_coupling_size_MHz": 1.04, "highest_NQR_line_MHz": 0.307}, "Mg2": {"Vzz_1e21_V_per_m2": 0.172, "asymmetry": 0.13, "Vzz_axis": "at 46° to its shortest bond (to S)", "isotope": "25Mg", "quadrupole_coupling_size_MHz": 0.826, "highest_NQR_line_MHz": 0.247}, "Cd1": {"Vzz_1e21_V_per_m2": -1.25, "asymmetry": 0.06}, "Cd2": {"Vzz_1e21_V_per_m2": -0.7, "asymmetry": 0.27}, "S1": {"Vzz_1e21_V_per_m2": -3.33, "asymmetry": 0.71, "isotope": "33S", "quadrupole_coupling_size_MHz": 5.58, "highest_NQR_line_MHz": 3.02}, "S2": {"Vzz_1e21_V_per_m2": -3.09, "asymmetry": 0.24, "isotope": "33S", "quadrupole_coupling_size_MHz": 5.19, "highest_NQR_line_MHz": 2.62}, "S3": {"Vzz_1e21_V_per_m2": -3.14, "asymmetry": 0.93, "isotope": "33S", "quadrupole_coupling_size_MHz": 5.27, "highest_NQR_line_MHz": 2.99}, "S4": {"Vzz_1e21_V_per_m2": 3.46, "asymmetry": 0.17, "isotope": "33S", "quadrupole_coupling_size_MHz": 5.8, "highest_NQR_line_MHz": 2.92}}}, "structure": {"cell": {"a": 13.527, "b": 4.083, "c": 7.053, "beta": 100.11}, "sites": [["Mg", "2a", 0, 0, 0], ["Mg", "2a", 0.2528, 0, 0.754], ["Cd", "2a", 0.5027, 0, 0.5044], ["Cd", "2a", 0.7496, 0, 0.2451], ["S", "2a", 0.0692, 0, 0.7013], ["S", "2a", 0.3116, 0, 0.4454], ["S", "2a", 0.5583, 0, 0.178], ["S", "2a", 0.816, 0, 0.9287]], "relaxed_in": "r²SCAN", "starting_structure": "a calculated one from the Alexandria database"}, "ground_state": {"method": "r²SCAN", "program": "dft", "energy_above_hull_meV_per_atom": 17, "magnetic_order": "none"}, "notes_on_the_results": {"notes": ["Where the asymmetry is near 1, Vzz's sign and axis say little."]}, "run_times": {"this_property": ["r²SCAN single point with electric field gradients (8 atoms, 225 k-points): 15 s on 4 vCPUs (AMD EPYC)."]}}